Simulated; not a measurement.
{"formula": "V12PtAl3", "space_group": "Pmmm", "property": "Bader charges", "method": {"name": "r²SCAN, with Bader's analysis of the density", "program": "our DFT code", "known_error": "In our tests on over 100 crystals, our DFT code's and VASP's mean charges of an element differed by 0.01 e in the median, and by about 0.3 e at most, in perchlorates, where our DFT code's match a calculation with all the electrons."}, "notes": ["Sites are numbered by element in the order of the structure's list, and are given only where an element's atoms differ by 0.05 e or more.", "A Bader charge is not an oxidation state: in a salt it's usually smaller, and in an alloy it also counts how the atoms share the space.", "Our own script averages the atoms' charges, and gives any maximum of the density on a bond between two like atoms of a non-metal or metalloid to those atoms.", "Electrons between the atoms, as in an electride, count as an atom's unless the density has a maximum there.", "The values leave out spin–orbit coupling.", "The remaining notes are on the crystal's structure and ground state.", "r²SCAN can give a metal moments that are too large, or that the real one lacks, and can choose the wrong order."], "values": {"mean_charges_e": {"V": 0.29, "Pt": -2.31, "Al": -0.39}, "charges_of_unlike_sites_e": {"V1": 0.4, "V2": 0.16, "V3": 0.44, "V4": 0.16, "V5": 0.28, "Al1": -0.44, "Al2": -0.37}, "mean_basin_volumes_Å3": {"V": 12.7, "Pt": 22.3, "Al": 14.7}}, "structure": {"cell": {"a": 4.787, "b": 4.764, "c": 9.615}, "sites": [["V", "2m", 0, 0.2493, 0], ["V", "2n", 0, 0.2471, 0.5], ["V", "2s", 0.5, 0, 0.1203], ["V", "2s", 0.5, 0, 0.3673], ["V", "4x", 0.2551, 0.5, 0.2499], ["Pt", "1f", 0.5, 0.5, 0], ["Al", "1h", 0.5, 0.5, 0.5], ["Al", "2q", 0, 0, 0.2506]], "relaxed_in": "r²SCAN", "starting_structure": "a calculated one from the Alexandria database"}, "ground_state": {"method": "r²SCAN", "program": "our DFT code", "energy_above_hull_meV_per_atom": 65, "magnetic_order": "antiferromagnetic"}, "run_times": {"this_property": ["Our DFT code, r²SCAN single point with Bader charges (16 atoms, 432 k-points, spin-polarised): 2.5 min on 16 vCPUs (AMD EPYC)."]}}